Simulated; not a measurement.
{"formula": "Li4CePu3S8", "space_group": "R-3m", "property": "orbital make-up of the electronic states", "method": {"name": "r²SCAN, with Löwdin's projections of the states", "program": "our DFT code", "known_error": "In our tests on 61 crystals, our DFT code and VASP agreed within 0.05 eV on a centre and 1 point on a share nine times in ten, but another choice of orbitals often changes a share by 10 to 60% of itself, and typically moves a centre by 0.1 eV, or by 0.3 for an early metal's d and 0.7 for a metal's p."}, "notes": ["Our DFT code projects the states on free atoms' orbitals, made orthogonal by Löwdin's method, and our own script averages over energy, so counts and shares are approximate.", "A shell's centre is the mean energy of the middle 80% of its filled states, over all its element's atoms, and its marks are the means around their 10% and 90% points. Its count includes its share of the bonds, so a formally empty shell has one too.", "In reality the 5f states of Pu are much changed by spin–orbit coupling and by correlation, which are left out, so their figures are only a rough guide.", "The shares of the highest filled and the lowest empty state are means over any states that are degenerate with them. Those within 0.3 eV can differ, since a flatter band nearby can outweigh that state.", "The rest of the states lies in shells that aren't named, such as most elements' outer s, or in no orbital, as between the atoms. Most metals' empty p shells aren't projected on, so their neighbours' counts and shares take in part of that weight.", "The d shells of Ce and Pu are wide enough to take in part of the neighbours' states, so their weight in the filled states can be too high.", "These states are calculated without spin–orbit coupling, which would split Ce 4f.", "The remaining notes are on the crystal's structure and ground state.", "r²SCAN leaves the 4f electron of trivalent Ce at the Fermi level, which can make an insulator a metal. A partly filled 4f shell has several states in r²SCAN, and a calculation can end in one that is up to 0.1 eV per atom above the lowest.", "A partly filled 5f shell has several states in r²SCAN, and a calculation can end in one that is up to 0.1 eV per atom above the lowest, with another gap and another ranking of the magnetic orders.", "r²SCAN puts the filled 5f levels of plutonium too high and the empty ones too low, so the real gap may be much wider than r²SCAN's.", "r²SCAN can choose the wrong magnetic order, or give one to a crystal that really has none."], "caution": "The crystal's structure or ground state is in some doubt; see the notes after the results.", "structure": {"cell": {"a": 8.08, "c": 18.485}, "sites": [["Li", "3a", 0, 0, 0], ["Li", "9e", 0.5, 0, 0], ["Ce", "3b", 0, 0, 0.5], ["Pu", "9d", 0.5, 0, 0.5], ["S", "6c", 0, 0, 0.2498], ["S", "18h", 0.1652, 0.8348, 0.082]], "relaxed_in": "r²SCAN", "starting_structure": "a calculated one from the Alexandria database"}, "values": {"filled_shells": {"Ce 5d": {"electrons_per_atom": 1.8, "centre_eV": null, "lower_mark_eV": null, "upper_mark_eV": -2.4}, "Ce 4f": {"electrons_per_atom": 1.2, "centre_eV": -0.35, "lower_mark_eV": -2.8, "upper_mark_eV": 0.0}, "Pu 6d": {"electrons_per_atom": 2.0, "centre_eV": null, "lower_mark_eV": null, "upper_mark_eV": -2.7}, "Pu 5f": {"electrons_per_atom": 5.3, "centre_eV": -1.09, "lower_mark_eV": -2.6, "upper_mark_eV": -0.6}, "S 3p": {"electrons_per_atom": 4.7, "centre_eV": -3.36, "lower_mark_eV": -4.5, "upper_mark_eV": -2.4}}, "shares_within_0.3_eV_of_the_valence_band_top_percent": {"Ce 4f": 93, "Pu 5f": 5, "Pu 6d": 1, "S 3p": 1}, "shares_within_0.3_eV_of_the_conduction_band_bottom_percent": {"Pu 5f": 85, "S 3p": 5, "Pu 6d": 4, "Ce 4f": 3, "Ce 5d": 1, "the rest": 2}, "shares_of_the_highest_filled_state_percent": {"Ce 4f": 96, "Pu 5f": 3}, "shares_of_the_lowest_empty_state_percent": {"Pu 5f": 90, "Pu 6d": 4, "Ce 5d": 2, "S 3p": 2, "the rest": 1}}, "ground_state": {"method": "r²SCAN", "program": "our DFT code", "energy_above_hull_meV_per_atom": 16, "magnetic_order": "antiferromagnetic"}, "notes_on_the_results": {"notes": ["Part of Ce 5d lies far down, among the s bands, which pull its lower mark down to −12.7 eV, and can pull its centre too, which comes out at −4.60 eV, so neither is given as a value.", "Part of Pu 6d lies far down, among the s bands, which pull its lower mark down to −13.1 eV, and can pull its centre too, which comes out at −5.42 eV, so neither is given as a value.", "Energies are from the valence-band top, and states are counted down to −12 eV, or −17 for Ce 5d, Pu 6d and S 3p. A shell may have gaps between its marks, so its centre is a mean and needn't be a level. Weight in a distant band can pull a mark far out, and the centre too.", "The remaining notes are on the crystal's structure and ground state.", "The ground state's moments on plutonium are the spins alone, without the orbital moments that spin–orbit coupling brings. The real moments on plutonium, and their order, may be quite different, or they may vanish."]}, "run_times": {"this_property": ["Our DFT code, r²SCAN single point with density of states, 2 runs (32 atoms, 8×8×8 k-mesh for the density of states, spin-polarised): 3.9 min (6×6×6 k-mesh) and 17 min (5×5×5 k-mesh) on 16 vCPUs."]}}